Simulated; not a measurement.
{"material": "Ir(111) on SrMoO₄(112) (scheelite structure)", "family": "metal films on oxides and halides", "design": {"metal": "Ir(111)", "substrate": "SrMoO4(112)"}, "interface": "Ir(111) on SrMoO₄(112) (scheelite structure)", "metal_structure": "fcc", "model": "A clean film on a clean face, at 0 K. It is strained to a common cell with at least six of its atoms to a layer, and never to a smaller one or a multiple of that, even where the two lattices match, so it usually meets the face at many different sites. The work of adhesion is the work to part them, or twice the metal's surface energy if that is less. The contact angle follows from it by the Young–Dupré equation.", "method": "r²SCAN+rVV10 with PAW at 450 eV, in the DFT code. The learned potential PET-MAD searched for the face's reconstruction and the film's placing, and DFT relaxed the lowest that it found, with the ceramic's lower half held and the film's outer layers rigid. There is no dipole correction. Each material's crystal and surface energy, and an insulator's band edges, were calculated once beforehand, and aren't among this design's timed runs.", "check_against_measurements": {"summary": "The work of adhesion was compared with published wetting, mostly read at second hand (Harding 1970, Ogino 1973, Li 1992, Gladkikh 2015, and others). Nearly all is of liquid drops, whose works were divided by 0.78, the median ratio of the liquids' measured tensions to the calculated surface energies. On 46 pairs, changes were 0.73 J/m² off, against 0.84 for predicting none, but changes of substrate alone were no better than predicting none, and Fe, Co and Ni on silica came out about 1 J/m² too low. So the least change is supported only for a change of metal. A single contact angle, fitted to all pairs, does better, at 0.60. Pairs that reacted in the laboratory were left out, though some are allowed here, such as Ti on MgO. The angle was not scored, and the height and the barrier are unchecked. Three pairs that were found later, on Y₂O₃ and BaTiO₃, were missed by 0.4 to 0.6 J/m², and leave those figures nearly as they are. Only 16 of the listed crystals were compared, so the rest are unchecked, as are films of Sb, Bi and compounds.", "properties": {"work of adhesion": {"bar": "missed, with an error in a change of 0.73 J/m² where at most 0.45 was allowed, and 73% of signs right where 80% were needed", "least_change_taken_as_resolved": "0.8 J/m²"}}, "failed": {"a work of adhesion's change between two substrates": "an error in a change of 0.68 J/m², against a bar of 0.45 and 0.60 for predicting no change"}}, "warnings": ["There is no Hubbard U, and no spin unless the metal is a magnet, so electrons that pass to the oxide's cations are poorly described."], "work_of_adhesion_J_per_m2": 0.77, "work_to_part_J_per_m2": 0.77, "work_to_part_before_sides_relax_J_per_m2": 1.01, "work_to_part_by_PET_MAD_J_per_m2": 0.45, "given_back_as_sides_relax_J_per_m2": {"film": 0.04, "ceramic": 0.2}, "contact_angle_degrees": 137, "metal_surface_energy_J_per_m2": 2.91, "ceramic_surface_energy_mean_of_both_faces_J_per_m2": 0.75, "first_layer_above_highest_ceramic_atom_angstrom": 1.92, "first_layer_to_nearest_ceramic_atom": {"Ir–O": {"least_angstrom": 2.0, "mean_angstrom": 2.94, "film_atoms": 17, "film_atoms_near_the_least": 4, "near_means_within_angstrom": 0.35}, "Ir–Sr": {"least_angstrom": 3.36, "mean_angstrom": 3.94, "film_atoms": 17, "film_atoms_near_the_least": 4, "near_means_within_angstrom": 0.35}, "Ir–Mo": {"least_angstrom": 3.49, "mean_angstrom": 4.13, "film_atoms": 17, "film_atoms_near_the_least": 6, "near_means_within_angstrom": 0.35}}, "in_the_top_angstrom_of_a_cell_of_the_bare_face": "2 O", "area_angstrom2": 107.5, "film_principal_strains": [0.018, -0.0238], "angle_as_laid_between_film_shortest_in_plane_bond_and_face_shortest_repeat_degrees": 19.8, "k_mesh": [4, 2, 1], "electron_barrier_with_HSE06_edges_eV": 1.68, "ceramic_HSE06_gap_on_its_mesh_eV": 5.23, "barrier_range_over_the_middle_atoms_eV": 0.59, "barrier_definition": "The bulk's HSE06 conduction edge, lined up on the electrostatic potential at the slab's middle atoms, less the slab's r²SCAN+rVV10 Fermi level. The range is the span of those atoms' line-ups. That span is between single sites of a thin, relaxed slab, and isn't the mean's error. In 173 test designs the innermost atoms alone moved the mean by at most about 0.25 eV.", "bulk_HSE06_and_r2SCAN_edges_seconds_on_16_CPUs": 236, "crystals": ["SrMoO₄ is indexed in I41/a, with a = 5.385 Å, c = 11.894 Å, as DFT relaxed it. It started from the Crystallography Open Database's entry 4001303, which PET-MAD relaxed first."], "structure_relaxed_by_PET_MAD": {"cell_angstrom": [[0.0, 7.061, 0.0], [-15.23, 0.0, 0.0], [0.0, 0.0, 29.075]], "elements": ["O", "O", "O", "O", "O", "O", "O", "O", "Sr", "Sr", "Mo", "Mo", "Sr", "Sr", "Mo", "Mo", "O", "O", "O", "O", "O", "O", "O", "O", "O", "O", "O", "O", "O", "O", "O", "O", "Mo", "Mo", "Sr", "Sr", "Sr", "Sr", "Mo", "Mo", "O", "O", "O", "O", "O", "O", "O", "O", "O", "O", "O", "O", "O", "O", "O", "O", "Sr", "Sr", "Mo", "Mo", "Sr", "Sr", "Mo", "Mo", "O", "O", "O", "O", "O", "O", "O", "O", "Ir", "Ir", "Ir", "Ir", "Ir", "Ir", "Ir", "Ir", "Ir", "Ir", "Ir", "Ir", "Ir", "Ir", "Ir", "Ir", "Ir", "Ir", "Ir", "Ir", "Ir", "Ir", "Ir", "Ir", "Ir", "Ir", "Ir", "Ir", "Ir", "Ir", "Ir", "Ir", "Ir", "Ir", "Ir", "Ir", "Ir", "Ir", "Ir", "Ir", "Ir", "Ir", "Ir", "Ir", "Ir", "Ir", "Ir", "Ir", "Ir", "Ir", "Ir", "Ir", "Ir", "Ir", "Ir", "Ir", "Ir", "Ir", "Ir", "Ir", "Ir", "Ir", "Ir", "Ir", "Ir", "Ir", "Ir", "Ir"], "positions_angstrom": [[-1.672, 6.29, 5.5], [-9.287, 6.29, 5.5], [-1.371, 2.441, 6.338], [-8.986, 2.441, 6.338], [-7.15, 4.608, 6.568], [-14.765, 4.608, 6.568], [-6.095, 1.98, 6.823], [-13.71, 1.98, 6.823], [-3.707, 2.868, 7.239], [-11.322, 2.868, 7.239], [-1.956, 6.493, 7.163], [-9.571, 6.493, 7.163], [-5.834, 6.58, 7.258], [-13.449, 6.58, 7.258], [-15.159, 3.004, 7.159], [-7.544, 3.004, 7.159], [-3.451, 0.44, 7.301], [-11.066, 0.44, 7.301], [-2.409, 4.9, 7.852], [-10.024, 4.9, 7.852], [-0.489, 0.089, 7.988], [-8.104, 0.089, 7.988], [-5.3, 4.401, 8.649], [-12.916, 4.401, 8.649], [-0.297, 3.024, 8.914], [-7.912, 3.024, 8.914], [-5.249, 0.282, 9.538], [-12.864, 0.282, 9.538], [-3.442, 2.499, 9.692], [-11.057, 2.499, 9.692], [-2.374, 6.943, 10.152], [-9.989, 6.943, 10.152], [-5.711, 4.433, 10.372], [-13.326, 4.433, 10.372], [0.0, 0.902, 10.372], [-7.615, 0.902, 10.372], [-1.904, 4.433, 10.372], [-9.519, 4.433, 10.372], [-3.808, 0.902, 10.372], [-11.423, 0.902, 10.372], [-7.154, 5.451, 10.704], [-14.773, 5.44, 10.717], [-6.037, 2.833, 11.061], [-13.644, 2.837, 11.076], [-4.266, 5.045, 11.208], [-11.901, 5.074, 11.21], [-1.474, 2.342, 11.944], [-9.062, 2.392, 11.986], [-4.178, 0.935, 12.108], [-11.761, 0.947, 12.117], [-1.431, 5.139, 12.805], [-9.098, 5.264, 12.752], [-7.064, 0.38, 12.815], [-14.652, 0.411, 12.699], [-6.102, 4.736, 13.282], [-13.718, 4.809, 13.383], [-3.74, 5.686, 13.627], [-11.354, 5.877, 13.616], [-1.971, 2.193, 13.637], [-9.64, 2.446, 13.662], [-5.779, 2.325, 13.664], [-13.42, 2.389, 13.641], [-15.132, 5.889, 13.355], [-7.515, 5.816, 13.375], [-3.422, 3.196, 13.931], [-11.136, 3.4, 13.77], [-2.311, 0.535, 14.048], [-9.968, 0.829, 14.262], [-0.57, 2.614, 14.696], [-8.323, 3.145, 14.68], [-7.688, 6.025, 15.106], [-0.08, 6.296, 15.034], [-10.532, 8.367, 16.952], [-9.713, 12.932, 17.04], [-8.722, 10.459, 16.847], [-13.183, 8.814, 16.995], [-12.327, 13.38, 16.994], [-11.453, 10.878, 16.96], [-15.881, 9.283, 16.86], [-15.03, 6.727, 16.986], [-14.076, 11.294, 17.023], [-18.627, 9.657, 16.98], [-17.755, 7.149, 16.99], [-16.877, 11.72, 17.04], [-21.263, 10.053, 17.016], [-20.388, 7.58, 16.975], [-19.508, 12.148, 16.992], [-23.05, 8.007, 17.05], [-22.18, 12.558, 16.977], [-10.206, 9.922, 19.138], [-9.321, 7.426, 19.201], [-8.44, 11.979, 19.17], [-12.911, 10.336, 19.204], [-12.003, 7.852, 19.195], [-11.124, 12.409, 19.191], [-15.596, 10.752, 19.186], [-14.725, 8.26, 19.12], [-13.815, 12.847, 19.188], [-18.297, 11.172, 19.206], [-17.374, 8.697, 19.149], [-16.499, 13.26, 19.19], [-21.003, 11.601, 19.159], [-20.073, 9.099, 19.204], [-19.178, 6.61, 19.192], [-22.771, 9.504, 19.191], [-21.856, 7.019, 19.204], [-9.903, 11.45, 21.362], [-9.007, 8.958, 21.362], [-8.111, 6.466, 21.362], [-12.591, 11.866, 21.362], [-11.695, 9.373, 21.362], [-10.799, 6.881, 21.362], [-15.278, 12.281, 21.362], [-14.382, 9.789, 21.362], [-13.487, 7.296, 21.362], [-17.966, 12.696, 21.362], [-17.07, 10.204, 21.362], [-16.174, 7.712, 21.362], [-20.654, 13.112, 21.362], [-19.758, 10.619, 21.362], [-18.862, 8.127, 21.362], [-22.446, 11.035, 21.362], [-21.55, 8.542, 21.362], [-10.5, 8.404, 23.575], [-9.604, 12.973, 23.575], [-8.708, 10.481, 23.575], [-13.188, 8.819, 23.575], [-12.292, 13.388, 23.575], [-11.396, 10.896, 23.575], [-15.876, 9.235, 23.575], [-14.98, 6.742, 23.575], [-14.084, 11.312, 23.575], [-18.563, 9.65, 23.575], [-17.667, 7.158, 23.575], [-16.772, 11.727, 23.575], [-21.251, 10.066, 23.575], [-20.355, 7.573, 23.575], [-19.459, 12.142, 23.575], [-23.043, 7.989, 23.575], [-22.147, 12.558, 23.575]]}, "structure_relaxed_by_DFT": {"cell_angstrom": [[0.0, 7.061, 0.0], [-15.23, 0.0, 0.0], [0.0, 0.0, 29.075]], "elements": ["O", "O", "O", "O", "O", "O", "O", "O", "Sr", "Sr", "Mo", "Mo", "Sr", "Sr", "Mo", "Mo", "O", "O", "O", "O", "O", "O", "O", "O", "O", "O", "O", "O", "O", "O", "O", "O", "Mo", "Mo", "Sr", "Sr", "Sr", "Sr", "Mo", "Mo", "O", "O", "O", "O", "O", "O", "O", "O", "O", "O", "O", "O", "O", "O", "O", "O", "Sr", "Sr", "Mo", "Mo", "Sr", "Sr", "Mo", "Mo", "O", "O", "O", "O", "O", "O", "O", "O", "Ir", "Ir", "Ir", "Ir", "Ir", "Ir", "Ir", "Ir", "Ir", "Ir", "Ir", "Ir", "Ir", "Ir", "Ir", "Ir", "Ir", "Ir", "Ir", "Ir", "Ir", "Ir", "Ir", "Ir", "Ir", "Ir", "Ir", "Ir", "Ir", "Ir", "Ir", "Ir", "Ir", "Ir", "Ir", "Ir", "Ir", "Ir", "Ir", "Ir", "Ir", "Ir", "Ir", "Ir", "Ir", "Ir", "Ir", "Ir", "Ir", "Ir", "Ir", "Ir", "Ir", "Ir", "Ir", "Ir", "Ir", "Ir", "Ir", "Ir", "Ir", "Ir", "Ir", "Ir", "Ir", "Ir", "Ir", "Ir"], "positions_angstrom": [[-1.672, 6.29, 5.5], [-9.287, 6.29, 5.5], [-1.371, 2.441, 6.338], [-8.986, 2.441, 6.338], [-7.15, 4.608, 6.568], [-14.765, 4.608, 6.568], [-6.095, 1.98, 6.823], [-13.71, 1.98, 6.823], [-3.707, 2.868, 7.239], [-11.322, 2.868, 7.239], [-1.956, 6.493, 7.163], [-9.571, 6.493, 7.163], [-5.834, 6.58, 7.258], [-13.449, 6.58, 7.258], [-15.159, 3.004, 7.159], [-7.544, 3.004, 7.159], [-3.451, 0.44, 7.301], [-11.066, 0.44, 7.301], [-2.409, 4.9, 7.852], [-10.024, 4.9, 7.852], [-0.489, 0.089, 7.988], [-8.104, 0.089, 7.988], [-5.3, 4.401, 8.649], [-12.916, 4.401, 8.649], [-0.297, 3.024, 8.914], [-7.912, 3.024, 8.914], [-5.249, 0.282, 9.538], [-12.864, 0.282, 9.538], [-3.442, 2.499, 9.692], [-11.057, 2.499, 9.692], [-2.374, 6.943, 10.152], [-9.989, 6.943, 10.152], [-5.711, 4.433, 10.372], [-13.326, 4.433, 10.372], [0.0, 0.902, 10.372], [-7.615, 0.902, 10.372], [-1.904, 4.433, 10.372], [-9.519, 4.433, 10.372], [-3.808, 0.902, 10.372], [-11.423, 0.902, 10.372], [-7.166, 5.451, 10.674], [-14.777, 5.44, 10.69], [-6.014, 2.814, 11.009], [-13.635, 2.83, 11.052], [-4.255, 5.06, 11.171], [-11.906, 5.087, 11.2], [-1.48, 2.318, 11.915], [-9.042, 2.394, 11.932], [-4.165, 0.942, 12.104], [-11.748, 0.958, 12.111], [-1.439, 5.166, 12.767], [-9.111, 5.284, 12.708], [-7.025, 0.362, 12.769], [-14.61, 0.403, 12.653], [-6.093, 4.675, 13.119], [-13.728, 4.788, 13.338], [-3.752, 5.675, 13.602], [-11.361, 5.879, 13.62], [-1.979, 2.179, 13.612], [-9.634, 2.445, 13.609], [-5.784, 2.315, 13.656], [-13.414, 2.375, 13.633], [-15.122, 5.892, 13.316], [-7.487, 5.78, 13.279], [-3.422, 3.195, 13.887], [-11.132, 3.396, 13.724], [-2.326, 0.53, 14.066], [-9.927, 0.828, 14.222], [-0.571, 2.607, 14.654], [-8.34, 3.161, 14.632], [-7.546, 5.908, 15.012], [-0.049, 6.329, 14.986], [-10.542, 8.392, 16.921], [-9.703, 12.964, 16.972], [-8.731, 10.466, 16.848], [-13.204, 8.826, 16.926], [-12.326, 13.4, 16.922], [-11.454, 10.901, 16.915], [-15.9, 9.286, 16.846], [-15.042, 6.729, 16.928], [-14.084, 11.31, 16.962], [-18.631, 9.683, 16.93], [-17.745, 7.177, 16.928], [-16.872, 11.734, 16.976], [-21.271, 10.068, 16.949], [-20.389, 7.595, 16.911], [-19.505, 12.169, 16.925], [-23.076, 8.009, 16.985], [-22.199, 12.57, 16.923], [-10.214, 9.938, 19.078], [-9.324, 7.447, 19.122], [-8.442, 12.008, 19.099], [-12.916, 10.349, 19.128], [-12.01, 7.861, 19.12], [-11.13, 12.423, 19.118], [-15.601, 10.774, 19.106], [-14.719, 8.278, 19.061], [-13.816, 12.853, 19.114], [-18.298, 11.186, 19.13], [-17.382, 8.707, 19.078], [-16.5, 13.275, 19.113], [-21.003, 11.616, 19.089], [-20.08, 9.112, 19.127], [-19.184, 6.622, 19.114], [-22.772, 9.526, 19.115], [-21.867, 7.033, 19.124], [-9.907, 11.465, 21.294], [-9.011, 8.972, 21.294], [-8.115, 6.48, 21.294], [-12.595, 11.88, 21.294], [-11.699, 9.388, 21.294], [-10.803, 6.896, 21.294], [-15.282, 12.296, 21.294], [-14.386, 9.803, 21.294], [-13.491, 7.311, 21.294], [-17.97, 12.711, 21.294], [-17.074, 10.219, 21.294], [-16.178, 7.726, 21.294], [-20.658, 13.126, 21.294], [-19.762, 10.634, 21.294], [-18.866, 8.142, 21.294], [-22.45, 11.049, 21.294], [-21.554, 8.557, 21.294], [-10.504, 8.419, 23.508], [-9.608, 12.988, 23.508], [-8.713, 10.496, 23.508], [-13.192, 8.834, 23.508], [-12.296, 13.403, 23.508], [-11.4, 10.911, 23.508], [-15.88, 9.249, 23.508], [-14.984, 6.757, 23.508], [-14.088, 11.326, 23.508], [-18.567, 9.665, 23.508], [-17.672, 7.172, 23.508], [-16.776, 11.742, 23.508], [-21.255, 10.08, 23.508], [-20.359, 7.588, 23.508], [-19.463, 12.157, 23.508], [-23.047, 8.003, 23.508], [-22.151, 12.572, 23.508]]}, "run_times": ["search of a film's placings with PET-MAD (140 atoms): 288 s on 16 vCPUs (AMD EPYC).", "r²SCAN+rVV10 relaxation of a slab, 5 runs (68 to 140 atoms): 57 to 691 s each on 16 vCPUs (AMD EPYC, Intel Xeon).", "r²SCAN+rVV10 levels of a slab (140 atoms): 150 s on 16 vCPUs (AMD EPYC)."]}